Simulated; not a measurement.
{"formula": "Ni5Zn", "space_group": "Cmmm", "property": "magnetocrystalline anisotropy and orbital moments", "method": {"name": "r²SCAN with spin–orbit coupling, in the projected form, by second variation, summed by tetrahedra", "program": "dft", "known_error": "On 20 ferromagnetic metals in our tests, given their measured structures and orders, it had the measured easy direction for 16 and the anisotropy constant within a factor of two for 10, but another order can reverse its sign. r²SCAN has no unique form for spins that can tilt. On 60 random magnets with small cells, in the DFT code but with smearing, older PAW data and coarser k-meshes, the spin–orbit part in its multicollinear form, which we trust less, differed from the projected form's by a median of 21%, and had the other sign for 6. In the projected form, second variation came within 10% of self-consistent runs for 56 of the 58 of those that had both."}, "notes": ["The anisotropy field is 2K/M, the magnetic hardness is √(K/μ₀M²), and the bound on the energy product is for a coercivity as large as that field.", "The anisotropy is for 0 K, and includes the dipolar energy. We haven't tested the orbital moments against measurements.", "An element's sites are numbered as they come in the structure.", "The remaining notes are on the crystal's structure and ground state.", "r²SCAN can give a metal moments that are too large, or that the real one lacks, and can choose the wrong order."], "values": {"anisotropy_constant_MJ_per_m3": 0.28, "anisotropy_energy_meV_per_magnetic_atom": 0.023, "easy_axis": "a", "hard_axis": "b", "direction_is_clear_of_the_k_point_error": true, "anisotropy_field_T": 1.4, "magnetic_hardness_parameter": 1.17, "bound_on_the_energy_product_kJ_per_m3": 51, "spin_magnetisation_T": 0.51, "orbital_moments_μB": {"spins along a": {"Ni1": 0.038, "Ni2": 0.039, "Ni3": 0.046}, "spins along c": {"Ni1": 0.036, "Ni2": 0.04, "Ni3": 0.048}}}, "structure": {"cell": {"a": 3.515, "b": 10.533, "c": 3.514}, "sites": [["Ni", "2a", 0, 0, 0], ["Ni", "4i", 0, 0.3307, 0], ["Ni", "4j", 0, 0.1692, 0.5], ["Zn", "2c", 0.5, 0, 0.5]], "relaxed_in": "r²SCAN", "starting_structure": "a calculated one from the Alexandria database"}, "ground_state": {"method": "r²SCAN", "program": "dft", "energy_above_hull_meV_per_atom": 17, "magnetic_order": "ferromagnetic"}, "notes_on_the_results": {"notes": ["Spin–orbit coupling is added to the collinear state by second variation. In r²SCAN the spin moments within atomic spheres are Ni1 0.57, Ni2 0.64, Ni3 0.67, Zn −0.04 μB.", "The easiest direction is a. Spins along c cost 0.0228 meV per magnetic atom more, and along b, the hardest, 0.0287. The barrier between the first two is K = 0.281 MJ/m³, to within about 0.061 from the k-points and how they are summed.", "In meV per magnetic atom, the energy along c less that along a is made of +0.0130 from spin–orbit coupling in second variation with smearing, +0.0099 from removing the smearing and +0.0000 from the dipolar fields between the atoms (without a sample's shape). Half the change in each element's spin–orbit energy is Ni +0.0135, Zn +0.0000. That splits what two elements cause together equally between them, and would add up to the first part if second order were exact. The shares leave out what removing the smearing adds, so they are at best a rough guide to which element causes the anisotropy.", "Orbital moments are means over a site's atoms, projected on orthogonalised (Löwdin) atomic orbitals, in second variation, and positive where parallel to the atom's spin.", "The dipolar part is summed over the spin density of the run without spin–orbit coupling. It leaves out each atom's field on itself, taking an atom to be all the points that lie nearest to it.", "In its projected form, r²SCAN sees the spin density only along the direction that is being tested, so a tilt of the spins away from that direction has no exchange field.", "The finest k-mesh has 17,496 points. The directions' energies are summed on it by tetrahedra, which have no smearing but converge more slowly with the k-mesh. The density, the spin and orbital moments and the elements' shares have a Gaussian smearing of 0.1 eV. The PAW data and the cutoff, of 528 eV, are the defaults of the DFT code."]}, "run_times": {"this_property": ["r²SCAN single point (6 atoms, 648 k-points, spin-polarised): 42 s on 4 vCPUs (Intel Xeon).", "NumPy and SciPy, dipolar sum over the spin density: 4 s on 4 vCPUs (Intel Xeon).", "r²SCAN single point with force-theorem magnetic anisotropy, continued from the converged state, 2 runs (6 atoms, 648 k-points, spin-polarised): 5.8 min (5,184-point k-mesh for the non-self-consistent bands) and 12 min (17,496-point k-mesh for the non-self-consistent bands) on 4 vCPUs (Intel Xeon).", "Together these used 76 vCPU-minutes."]}}